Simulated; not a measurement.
{"material": "Y5Pt3", "space_group": "P6_3/mcm (193)", "method": "Plane-wave PAW DFT in our DFT code, on a perfect, fully ordered crystal, which may really be disordered, or stable only at another pressure or temperature. The main method, r²SCAN, relaxed it at 0 K within its space group, and searched its primitive cell for a lower electronic or magnetic state. Its Fermi surface is in r²SCAN, PBEsol, LAK (the meta-GGA of Lebeda, Aschebrock and Kümmel), HSE06 and r²SCAN with spin–orbit coupling, all from that structure and any moments, with no further search. Spin–orbit coupling is left out unless it's named. The interpolated bands were cut into sheets at a row of energies, for a thermal mean at 295 K, and Chambers's formula was summed over the electrons' semiclassical orbits on them, without magnetic breakdown. Except in any section on phonons, the scattering isn't calculated. Every state is assumed to have either the same mean free path λ or the same relaxation time, whose size then cancels from the weak-field Hall coefficient. In r²SCAN, PBEsol, LAK, HSE06 and r²SCAN with spin–orbit coupling the sheets are the program's coarser ones, since the run with the usual ones failed. The Hall tensors for assumed scattering in r²SCAN, PBEsol, LAK, HSE06 and r²SCAN with spin–orbit coupling, at 295 K, and any bands' parts of them, come instead from further runs, in which our own code summed the weak-field limit of Chambers's formula over the sheets' triangles, with no orbits. Those sheets were cut at the usual accuracy. In r²SCAN and PBEsol that sum took a denser row of energies, since its terms change sharply with energy.", "definitions": "The Hall tensor R is that of E = (R B) × J, and is negative for electrons. Its mean is a third of its trace. The Hall density is 1/|eR|, from that mean, and counts the carriers only for a single round pocket. ρλ is the resistivity times an equal path, and its mean is that of the mean conductivity. The Hall mobility is the size of the mean R over the mean resistivity, so in an anisotropic metal it mixes directions. It's left out where the anisotropy is extreme, or puts it above the mobility for every choice of axes. The ballistic conductance is per area of the named plane. x lies along a, y in the plane of a and b, and z at right angles to both.", "tests": "Our tests, as shares of a Hall tensor's largest component (or of 0.5e-10 m³/C, if that is more), for assumed scattering: in the main method, finer meshes and sheets moved about 4,000 metals' tensors at 0 K by a median 0.3%, about one in 100 by over 10%, and the worst by 56%. Our own sum over the triangles stands in for the orbits where the usual sheets failed, where ρλ differs over tenfold between directions, or where the tensors at 0 and 295 K lie very far apart. In PBEsol, VASP with BoltzTraP2 repeated 131 cells of up to 8 atoms within a median 2.5% for equal paths and 5% for equal times, though a tenth were over about 20% off, and the worst 73%. The finer settings moved the mean transverse magnetoresistance at 100 T nm by a median 0.3% of itself and up to 20%, where it's over 0.001%. HSE06's k-mesh is twice as coarse as the others', and neither it nor the phonons' meshes were tested.", "lab_check": "Our Hall coefficients missed their lab check, which was fixed beforehand for equal paths. In 15 nonmagnetic compounds at room temperature, two of them silicides and none an aluminide, the main method's differed from the measured ones by a median 59%, with one sign wrong, and 5 of 14 elements' signs were wrong too. For equal times the compounds' differed by 57%, with no sign wrong. With the phonons' own scattering they differed by 39%, with no sign wrong, in the 14 that gave a value. Most of the measurements are of films or were read off figures, and three doubtful ones were left out. Other studies of three of our worst misses, which we looked for only afterwards, differ from those used by up to tenfold and lie nearer to ours, so these figures may overstate our errors up to twofold.", "series": ["The Pt–Y system: Hall coefficients", "Crystals in P6_3/mcm with 6 Pt and 4+6 X in the primitive cell: Hall coefficients", "Crystals in P6_3/mcm with 4+6 Y and 6 X in the primitive cell: Hall coefficients"], "doubts": ["Some of these results are doubtful; see the notes after them."], "with_the_phonons'_scattering": "Its phonons weren't calculated, so its stability is unchecked too.", "Hall_coefficient_at_295_K_for_assumed_scattering_1e-10_m3_C": {"r²SCAN": {"equal_mean_free_paths": {"field along a": -0.133, "field along c": 0.749, "mean": 0.161}, "equal_relaxation_times": {"field along a": 0.973, "field along c": -2.94, "mean": -0.331}}, "PBEsol": {"equal_mean_free_paths": {"field along a": 0.342, "field along c": -0.91, "mean": -0.075}, "equal_relaxation_times": {"field along a": 1.21, "field along c": -2.86, "mean": -0.146}}, "LAK": {"equal_mean_free_paths": {"field along a": -0.337, "field along c": 2.33, "mean": 0.553}, "equal_relaxation_times": {"field along a": 0.831, "field along c": -1.63, "mean": 0.011}}, "HSE06": {"equal_mean_free_paths": {"field along a": -0.038, "field along c": 4.4, "mean": 1.44}, "equal_relaxation_times": {"field along a": 0.712, "field along c": 0.921, "mean": 0.782}}, "r²SCAN with spin–orbit coupling": {"equal_mean_free_paths": {"field along a": 2.12, "field along c": -12.2, "mean": -2.64}, "equal_relaxation_times": {"field along a": 4.59, "field along c": -11.5, "mean": -0.776}}}, "its_mean_for_equal_paths": {"sign": "The methods disagree on its sign.", "range_across_methods_1e-10_m3_C": 4.08, "as_percent_of_their_mean_size": 420.0, "equal_times_give_the_opposite_sign_in": ["r²SCAN"]}, "from_that_mean": {"LAK": {"sign": "as of holes", "Hall_density_1e22_per_cm3": 11.3, "Hall_density_per_atom": 2.7, "Hall_mobility_for_each_nm_of_path_cm2_V_s": 0.272}, "HSE06": {"sign": "as of holes", "Hall_density_1e22_per_cm3": 4.33, "Hall_density_per_atom": 1.04, "Hall_mobility_for_each_nm_of_path_cm2_V_s": 0.72}, "r²SCAN with spin–orbit coupling": {"sign": "as of electrons", "Hall_density_1e22_per_cm3": 2.36, "Hall_density_per_atom": 0.565, "Hall_mobility_for_each_nm_of_path_cm2_V_s": 1.05}}, "by_band_in_r²SCAN_for_equal_paths": {"about": "The bands near the Fermi level, upwards in energy, but for those with next to no part. Two that a screw axis sticks together on a face of the zone count as one.", "bands": [{"percent_of_the_conductivity": 30.3, "part_of_the_mean_Hall_coefficient_1e-10_m3_C": 1.74}, {"percent_of_the_conductivity": 53.6, "part_of_the_mean_Hall_coefficient_1e-10_m3_C": 0.662}, {"percent_of_the_conductivity": 16.1, "part_of_the_mean_Hall_coefficient_1e-10_m3_C": -2.23}, {"percent_of_the_conductivity": 0.0, "part_of_the_mean_Hall_coefficient_1e-10_m3_C": -0.005}]}, "magnetoresistance": {"about": "The rise of the resistivity in a field, in % and to no finer than 0.001, for equal paths. It depends only on the field times the path. A mean is over fields and currents along x, y and z. These values have no lab check.", "transverse_mean": {"r²SCAN": {"100 T nm": 2.7, "1000 T nm": 57.0}, "PBEsol": {"100 T nm": 2.5, "1000 T nm": 52.0}, "LAK": {"100 T nm": 2.8, "1000 T nm": 62.0}, "HSE06": {"100 T nm": 2.9, "1000 T nm": 64.0}, "r²SCAN with spin–orbit coupling": {"100 T nm": 2.0, "1000 T nm": 53.0}}, "longitudinal_mean": {"r²SCAN": {"100 T nm": 1.3, "1000 T nm": 24.0}, "PBEsol": {"100 T nm": 1.2, "1000 T nm": 22.0}, "LAK": {"100 T nm": 1.3, "1000 T nm": 25.0}, "HSE06": {"100 T nm": 1.2, "1000 T nm": 25.0}, "r²SCAN with spin–orbit coupling": {"100 T nm": 0.9, "1000 T nm": 20.0}}, "in_r²SCAN_at_100_T_nm": {"field along x": {"current along x": 1.7, "current along y": 3.5, "current along z": 2.1}, "field along y": {"current along x": 3.5, "current along y": 1.7, "current along z": 2.1}, "field along z": {"current along x": 2.5, "current along y": 2.5, "current along z": 0.5}}}, "Fermi_surface": {"r²SCAN": {"rho_lambda_1e-16_ohm_m2": {"along a": 29.8, "along c": 12.7, "mean": 20.6}, "mean_speed_1e5_m_s": 2.65, "ballistic_conductance_1e15_S_m2": {"(0001)": 0.493, "(10-10)": 0.281, "(11-20)": 0.279, "(10-11)": 0.421}}, "PBEsol": {"rho_lambda_1e-16_ohm_m2": {"along a": 29.4, "along c": 12.9, "mean": 20.6}, "mean_speed_1e5_m_s": 2.55, "ballistic_conductance_1e15_S_m2": {"(0001)": 0.483, "(10-10)": 0.281, "(11-20)": 0.28, "(10-11)": 0.418}}, "LAK": {"rho_lambda_1e-16_ohm_m2": {"along a": 30.0, "along c": 12.4, "mean": 20.4}, "mean_speed_1e5_m_s": 2.64, "ballistic_conductance_1e15_S_m2": {"(0001)": 0.501, "(10-10)": 0.281, "(11-20)": 0.28, "(10-11)": 0.427}}, "HSE06": {"rho_lambda_1e-16_ohm_m2": {"along a": 29.6, "along c": 12.2, "mean": 20.0}, "mean_speed_1e5_m_s": 3.16, "ballistic_conductance_1e15_S_m2": {"(0001)": 0.516, "(10-10)": 0.287, "(11-20)": 0.285, "(10-11)": 0.434}}, "r²SCAN with spin–orbit coupling": {"rho_lambda_1e-16_ohm_m2": {"along a": 40.1, "along c": 14.4, "mean": 25.2}, "mean_speed_1e5_m_s": 2.05, "ballistic_conductance_1e15_S_m2": {"(0001)": 0.421, "(10-10)": 0.217, "(11-20)": 0.217, "(10-11)": 0.354}}}, "at_0_K": {"Hall_coefficient_1e-10_m3_C": {"r²SCAN": {"equal_mean_free_paths": {"field along a": 0.258, "field along c": 1.41, "mean": 0.642}, "equal_relaxation_times": {"field along a": 1.14, "field along c": -2.46, "mean": -0.064}}}, "largest_change_of_a_component_with_finer_meshes_and_sheets_in_r²SCAN": {"equal_mean_free_paths": {"1e-10_m3_C": 0.039, "percent_of_the_largest_component": 2.8}, "equal_relaxation_times": {"1e-10_m3_C": 0.028, "percent_of_the_largest_component": 1.1}}}, "copper_calculated_likewise": {"Hall_coefficient_at_295_K_1e-10_m3_C": {"with_the_phonons'_scattering": {"r²SCAN": -0.399, "PBEsol": -0.389, "RPBE": -0.477}, "equal_mean_free_paths": {"r²SCAN": -0.357, "PBEsol": -0.358, "LAK": -0.35, "HSE06": -0.375}, "equal_relaxation_times": {"r²SCAN": -0.452, "PBEsol": -0.453, "LAK": -0.444, "HSE06": -0.472}}, "transverse_magnetoresistance_at_100_T_nm_percent": {"r²SCAN": 0.027, "PBEsol": 0.027, "LAK": 0.027, "HSE06": 0.028}}, "structure_in_r²SCAN": {"conventional_cell": {"lengths_A": [8.4506, 8.4506, 6.1899], "angles_deg": [90.0, 90.0, 120.0]}, "primitive_vectors_A": [[8.4506, 0.0, 0.0], [-4.2253, 7.3184, 0.0], [0.0, 0.0, 6.1899]], "fractional_sites": [["Y", 0.3333, 0.6667, 0.0], ["Y", 0.6667, 0.3333, 0.5], ["Y", 0.6667, 0.3333, 0.0], ["Y", 0.3333, 0.6667, 0.5], ["Y", 0.2484, 0.0, 0.25], ["Y", 0.0, 0.2484, 0.25], ["Y", 0.7516, 0.7516, 0.25], ["Y", 0.7516, 0.0, 0.75], ["Y", 0.0, 0.7516, 0.75], ["Y", 0.2484, 0.2484, 0.75], ["Pt", 0.6056, 0.0, 0.25], ["Pt", 0.0, 0.6056, 0.25], ["Pt", 0.3944, 0.3944, 0.25], ["Pt", 0.3944, 0.0, 0.75], ["Pt", 0.0, 0.3944, 0.75], ["Pt", 0.6056, 0.6056, 0.75]]}, "notes_on_the_results": {"doubts": ["In HSE06 the program warned of a possible lower state, with a gap or unpaired spins, though true metals can get that warning too. None was searched for.", "The mean Hall coefficient's sign depends on the scattering: r²SCAN's for equal paths is the opposite of that for equal times, and so may be wrong.", "In r²SCAN its bands' parts of the mean Hall coefficient for equal paths nearly cancel, so unequal scattering could change even its sign.", "In r²SCAN its ρλ differs 2.4-fold between directions, so a polycrystal's Hall coefficient can lie far from this mean.", "In LAK the Hall tensor's terms change sharply with energy, which our row of energies may not resolve, so at 295 K it may be 10% off or more."]}, "run_times": ["r²SCAN relaxation of the crystal, with a search for lower electronic states, in our DFT code (16 atoms): 242 s on 32 vCPUs (Intel Xeon).", "r²SCAN Fermi sheets at 295 K, with their orbits in a magnetic field, in our DFT code, in which at least one calculation stopped for want of memory: 124 s on 16 vCPUs (Intel Xeon).", "r²SCAN Fermi sheets at 295 K, with their orbits in a magnetic field, in our DFT code (16 atoms): 44 s on 16 vCPUs (AMD EPYC).", "r²SCAN Fermi sheets at 0 K, with their orbits in a magnetic field, in our DFT code, 2 runs (16 atoms): 82 to 114 s each on 16 vCPUs (AMD EPYC 9755, Intel Xeon).", "PBEsol Fermi sheets at 295 K, with their orbits in a magnetic field, in our DFT code, in which at least one calculation stopped for want of memory: 77 s on 16 vCPUs (AMD EPYC).", "PBEsol Fermi sheets at 295 K, with their orbits in a magnetic field, in our DFT code (16 atoms): 100 s on 16 vCPUs (AMD EPYC 9755).", "LAK Fermi sheets at 295 K, with their orbits in a magnetic field, in our DFT code, in which at least one calculation stopped for want of memory: 87 s on 16 vCPUs (AMD EPYC).", "LAK Fermi sheets at 295 K, with their orbits in a magnetic field, in our DFT code (16 atoms): 57 s on 16 vCPUs (Intel Xeon).", "HSE06 Fermi sheets at 295 K, with their orbits in a magnetic field, in our DFT code, in which at least one calculation stopped for want of memory: 114 s on 16 vCPUs (AMD EPYC).", "HSE06 Fermi sheets at 295 K, with their orbits in a magnetic field, in our DFT code (16 atoms): 45 s on 16 vCPUs (AMD EPYC).", "r²SCAN with spin–orbit coupling Fermi sheets at 295 K, with their orbits in a magnetic field, in our DFT code, in which at least one calculation stopped for want of memory: 396 s on 16 vCPUs (AMD EPYC).", "r²SCAN with spin–orbit coupling Fermi sheets at 295 K, with their orbits in a magnetic field, in our DFT code (16 atoms): 88 s on 16 vCPUs (AMD EPYC).", "r²SCAN Fermi sheets at 295 K, for the sum over their triangles, in our DFT code, 2 runs (16 atoms): 425 to 505 s each on 16 vCPUs (AMD EPYC, Intel Xeon).", "PBEsol Fermi sheets at 295 K, for the sum over their triangles, in our DFT code, 3 runs (16 atoms): 31 to 593 s each on 16 vCPUs (AMD EPYC, Intel Xeon).", "LAK Fermi sheets at 295 K, for the sum over their triangles, in our DFT code, 2 runs (16 atoms): 83 to 339 s each on 16 vCPUs (AMD EPYC, Intel Xeon).", "HSE06 Fermi sheets at 295 K, for the sum over their triangles, in our DFT code, 2 runs (16 atoms): 165 to 382 s each on 16 vCPUs (AMD EPYC).", "r²SCAN with spin–orbit coupling Fermi sheets at 295 K, for the sum over their triangles, in our DFT code, 2 runs (16 atoms): 294 to 612 s each on 16 vCPUs (AMD EPYC, Intel Xeon)."]}